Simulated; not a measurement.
{"defect": "a dangling bond on N, backed by two Si", "passivant": "S in place of the N", "place": "0.4 Å into the amorphous Si₃N₄ from interface 1, Si(001) under Si₃N₄", "stack": "Si₃N₄ on Si(001)", "series": ["one dangling bond's passivants (at H134, a dangling bond on N, backed by two Si) in a stack of Si₃N₄ on Si(001), by the passivant", "S in place of the N on the dangling bonds in a stack of Si₃N₄ on Si(001)"], "model": "The clean cell has 253 atoms and is 11.5 × 11.5 Å in the plane. It repeats 19 Å of Si and 10 Å of amorphous Si₃N₄, with no vacuum. In the plane the Si has r²SCAN's lattice constant (a = 5.444 Å). The film is one small network of about 2.9 g/cm³, which stands in for the glass. 12% of its atoms are H, which its band edges and permittivity leave out. The channel's atoms with one, two and three bonds to N number 1, 6 and 2 at interface 1, and 2, 5 and 3 at interface 2. The cell has one twofold N atom and one fourfold N atom. The cell is one of 48 networks that were annealed by switching bonds under a model of springs, with 18 H atoms on chosen sorts of site. The learned potential PET-MAD relaxed the lowest, and r²SCAN chose among eight for a low energy, a clean gap, a small field in the channel and a usual density. The cell was aged until 47 anneals and pushes with PET-MAD proposed nothing that r²SCAN put 0.01 eV lower. r²SCAN then relaxed its atoms and its period. A real interface has many local structures, and this is only one.", "method": "Plane-wave PAW DFT in our DFT code, with waves that fade out about a cutoff of 510 eV and end at 561, the one k-point (¼, ¼, ¼) and 0.01 eV of Gaussian smearing. The meta-GGA r²SCAN and the screened hybrid HSE06 each relaxed all the atoms, at a fixed lattice. The learned potential PET-MAD, which knows no charge, relaxed 31 starts of the bare defect and 15 with the passivant, and proposed their forms. Rough neutral single points, and then the relaxed states' orbitals, suggested which charges could be stable with the Fermi level between about -1.5 and 2.7 eV on HSE06's scale below. No charge past ±4 was tried, nor past ±2 in a cell that differs from the clean one only by an O atom or an added H. r²SCAN relaxed the likeliest forms, and any that were built by rule, with the charge +3, +2, +1, 0 or −1 when bare and +2, +1 or 0 with the passivant. HSE06 relaxed the lowest of them, and further starts. Each charge's lowest state was then solved again with a free spin and a search for lower electronic states. A charge counts only if it stays at the defect, and its periodic images are removed by this study's own solution of Komsa and Pasquarello's model for layered dielectrics. The single points are only of the charges that HSE06 holds. So small a cell can't show a shallow level. A layer's band edges are calculated apart, in the same functional on a k-mesh, and lined up by the potential at its inner atoms. They are the bulk material's, and lack a thin layer's confinement, though a monolayer's are those of the lone sheet. A crystal's have r²SCAN's shift from spin–orbit coupling, which nothing else has, and a glass's lie in the tails of its bands. No energy has vibrations or temperature.", "known_errors": "Against 10 measured activation energies of H₂'s reaction with dangling bonds and of the H's loss, with zero-point terms, HSE06 was 0.35 eV off on average (16% of their size). That missed our marks, but beat predicting no change between like cases. The others' mean misses were: HISS 0.36 eV (17%), r²SCAN 0.39 eV (18%). At the Si and Ge of a channel, its barriers counted from H₂ in the gas were on average 0.33 eV too low (21%), and its energies to free an H atom 0.48 eV too high (18%). Some of the measured barriers count from H₂ dissolved in the oxide, which could move that first error by 0.1 eV (6%) either way. Those are all in Si, SiGe, SiC or SiO₂, and no other material's, passivant's or step's energy was checked. r²SCAN's anharmonic X–H stretches were on average 2.6% from 12 measured ones, some of them on free surfaces. That failed our check, as it did no better between like cases than predicting no change. Against 10 measured levels of dangling bonds at Si and SiC under SiO₂, HSE06 was 0.58 eV off on average (28% of the gap). That failed our check, as it did no better between like cases than predicting no change. On Si its +1/0 levels were on average 0.31 eV too low (28%), and its 0/−1 levels 0.13 eV too high (12%). On SiC those of a C adatom over a second-layer C, which may not be the measured centre, were 2.01 eV too high (62%). Against 46 measured levels of main-group defects in bulk crystals, placed in the middle of such stacks' channels, HSE06 gave a value for 43, and was 0.13 eV off on average (7% of the gap). That missed our marks, but beat predicting no change between like cases. Against 24 measured levels of transition metals placed likewise, HSE06 was 0.18 eV off on average (13% of the gap). That passed our check. Against 9 measured levels in insulators, which are less surely assigned, HSE06 gave a value for 7, and was 0.54 eV off on average (8% of the insulator's calculated gap), mostly too low. That missed our marks, but beat predicting no change between like cases. Against 36 measured valence offsets at insulators, HSE06 was 0.73 eV off on average (36% of their size), mostly too low. That missed our marks, but beat predicting no change between like cases. HSE06's isotropic hyperfine couplings were a median of 22% from 9 measured ones. That missed our marks, but beat predicting no change between like cases. This stack's HSE06 barrier for holes from Si into amorphous Si₃N₄, as a mean over its interfaces, is 0.43 eV (23%) under the median of 5 laboratories' measurements. This stack's HSE06 barrier for electrons from the valence edge of Si into amorphous Si₃N₄, as a mean over its interfaces, is 0.20 eV (6%) under one laboratory's measurement. At the nitride's K centre (a dangling bond on Si with three N behind it), HSE06 had the neutral's spin on that Si, as measured, at 6 of 6 sites, and the measured negative U at 2 of 6 sites (with no value at 1). The mean of its two levels was 1.22 eV too low (27% of the gap). This is no independent check. A 4×4 k-mesh moved r²SCAN's formation energies of seven defects by up to 0.03 eV (about 1%) in a stack on Si that is 12 Å wide, and a Si vacancy's by 0.18 eV (about 5%) in one of 11 Å. The search for forms had one round unless the method says two, and it can miss a lower one, above all in a glass. After one round, a harder search put some charge over 0.1 eV lower in r²SCAN in 18 of 70 random defects, by 0.55 eV on average (19% of those formation energies) and up to 1.3. After two, a third round did so in 8 of 50 others, by 0.47 eV on average (23% of those formation energies) and up to 1.0. A state with fewer than two unpaired electrons had our DFT code's light search for lower electronic states, and its standard one lowered none of 180 such states. In 139 defects, VASP's r²SCAN levels on the same structures differed by 0.02 eV on average (0.8% of the first layer's HSE06 gap). In 73 cases drawn at random, a wider search from another seed found a passivated form over 0.1 eV lower in r²SCAN for 21, by up to 3.44 eV (74% of its binding energy). In 69 cases, VASP's r²SCAN binding energy on the same structures differed by 0.03 eV on average (0.5%).", "notes": ["Where a charge has rebonded, that goes into its binding and reaction energies too.", "Bare: In HSE06's charge +1 and 0 every held start rebonded, so that the defect left the site at which it was made, or spread into the glass. A level to a charge that stayed includes that rearrangement, which needn't be undone when the carrier returns.", "Bare: In HSE06's charge −1 one of the stack's own H atoms has left its bond (N141–H142), which makes another defect. Its energy and levels include that reaction.", "Bare: The defect may have further levels in its own layer's wider gap, since a charge whose orbital lies in the bands of Si can't be kept on it here.", "With the passivant: In HSE06's charge +2 and +1 every held start rebonded, so that the defect left the site at which it was made, or spread into the glass. A level to a charge that stayed includes that rearrangement, which needn't be undone when the carrier returns.", "With the passivant: The defect may have further levels in its own layer's wider gap, since a charge whose orbital lies in the bands of Si can't be kept on it here.", "With the passivant: A level within about 1 eV of an edge of amorphous Si₃N₄ may be that of a carrier which the glass traps by itself, beside the defect.", "With the passivant: In charge +2 it lies 2.2 Å into the amorphous Si₃N₄ from interface 1, Si(001) under Si₃N₄.", "With the passivant: In charge +1 it lies 2.2 Å into the amorphous Si₃N₄ from interface 1, Si(001) under Si₃N₄.", "With the passivant: In charge 0 it lies 1.8 Å into the amorphous Si₃N₄ from interface 1, Si(001) under Si₃N₄.", "With the passivant: At a level outside the gap of Si, one of the two charges would in time give its carrier to those bands. It stays at the defect here, since this thin cell's gap is wider or its own atoms hold it."], "conventions": "Edges, levels and orbitals count from each functional's own valence edge of Si, where that layer comes nearest to the bare defect. A built-in field makes that edge vary with depth, which moves any energy that changes the charge. A binding energy is what it takes to remove the passivant, and a reaction energy is negative where passivation gives energy off. A solid element has its r²SCAN structure, a dense k-mesh, and no spin unless it's Cr, Mn, Fe, Co or Ni. An energy at an edge or at mid-gap has the Fermi level there in Si, and each defect in its lowest held charge. Atoms keep their numbers in the clean stack, added ones follow those, and z runs across the layers. Each near atom is at its periodic image nearest the defect, so a bond may cross the cell's edge. An IAO charge is an atom's charge in our DFT code's intrinsic atomic orbitals.", "band_edges_eV": {"HSE06": {"Si": {"valence": 0.0, "conduction": 1.13}, "amorphous Si₃N₄": {"valence": -1.5, "conduction": 2.95}}, "HISS": {"Si": {"valence": 0.0, "conduction": 1.41}, "amorphous Si₃N₄": {"valence": -1.78, "conduction": 3.5}}, "TASK": {"Si": {"valence": 0.0, "conduction": 1.0}, "amorphous Si₃N₄": {"valence": -1.39, "conduction": 3.12}}, "r²SCAN": {"Si": {"valence": 0.0, "conduction": 0.76}, "amorphous Si₃N₄": {"valence": -1.16, "conduction": 2.4}}, "G₀W₀ from HSE06, in the bulk crystal, on HSE06's scale, with no like correction to the defect's levels": {"known_error": "G₀W₀'s edges aren't shown to be better than the hybrids'. It has no vertex terms or vibrations, its gap of Si is 1.41 eV, or 26% over the 1.12 measured at room temperature, and a start from r²SCAN made seven crystals' gaps 6 to 15% narrower.", "Si": {"valence": -0.55, "conduction": 0.86}}}, "reaction_energy_at_mid-gap_eV": {"exchanging atoms with orthorhombic S₈ and N₂ molecules": {"HSE06": 0.62, "HISS": 0.75, "r²SCAN": 0.86}}, "effect on the gap of Si": {"bare, it has a deep level in the gap, with a charge that has rebonded; with the passivant, it is neutral across the gap": ["HSE06", "HISS", "TASK", "r²SCAN"]}, "lowest_held_charges_as_the_Fermi_level_rises_through_that_gap": {"bare": {"HSE06": ["+1", "0", "−1"], "HISS": ["+1", "0", "−1"], "TASK": ["+1", "0", "−1"], "r²SCAN": ["0", "−1"]}, "passivated": {"HSE06": ["0"], "HISS": ["0"], "TASK": ["0"], "r²SCAN": ["0"]}}, "charge_transition_levels_eV": {"bare": {"+1/0": {"HSE06": 0.29, "HISS": 0.46, "TASK": 0.02, "r²SCAN": -0.05}, "0/−1": {"HSE06": 0.58, "HISS": 0.85, "TASK": 0.4, "r²SCAN": 0.34}}, "passivated": {"+2/+1, which are never the lowest together in HSE06": {"HSE06": -0.22, "HISS": -0.15, "TASK": -0.55, "r²SCAN": -0.49}, "+2/0": {"HSE06": -0.96, "HISS": -0.89, "TASK": -1.47, "r²SCAN": -1.21}, "+1/0, which are never the lowest together in HSE06": {"HSE06": -1.69, "HISS": -1.62, "TASK": -2.38, "r²SCAN": -1.94}}}, "agreement_of_the_functionals": {"all_give_the_reaction_with_the_elements_one_sign": true}, "bare_at_mid-gap_in_HSE06": [{"charge": "0", "net_spin_moment_mu_B": 1, "atoms": [{"atom": "N133", "bonds_angstrom": {"Si158": 1.739, "Si117": 1.787, "Si186": 1.804}, "bond_angles_degrees": [105.9, 123.3, 130.2], "iao_charge": -1.06, "iao_charge_in_the_clean_stack": -1.04}, {"atom": "Si158", "bonds_angstrom": {"N238": 1.736, "N133": 1.739, "N227": 1.747}, "bond_angles_degrees": [90.4, 99.8, 130.9], "iao_charge": 1.07, "iao_charge_in_the_clean_stack": 1.19}, {"atom": "Si117", "bonds_angstrom": {"N133": 1.787, "Si103": 2.354, "Si115": 2.407, "Si108": 2.459}, "bond_angles_degrees": [99.9, 100.0, 106.1, 107.9, 108.6, 132.7], "iao_charge": 0.4, "iao_charge_in_the_clean_stack": -0.11}], "new_bonds_angstrom": {"Si117–N133": 1.79}, "broken_bonds_angstrom": {"Si117–Si158": 3.2}, "largest_move_of_a_host_atom_angstrom": {"within 5 Å": 1.18, "beyond": 0.38}, "hirshfeld_spins": {"Si158": 0.53}, "hyperfine_couplings_MHz": [{"atom": "Si158", "isotope": "Si-29", "isotropic": -754.4, "principal_values": [-869.4, -697.6, -696.3]}, {"atom": "N133", "isotope": "N-14", "isotropic": 35.4, "principal_values": [31.6, 31.9, 42.8]}, {"atom": "N227", "isotope": "N-14", "isotropic": 17.0, "principal_values": [12.9, 13.2, 24.8]}, {"atom": "H140", "isotope": "H-1", "isotropic": -7.9, "principal_values": [-19.0, -17.6, 13.0]}], "included_correction_for_periodic_images_eV": 0.0}], "passivated_in_HSE06": [{"charge": "+2", "net_spin_moment_mu_B": 0, "atoms": [{"atom": "S254", "bonds_angstrom": {"N239": 1.788, "Si158": 2.124}, "bond_angles_degrees": [118.1], "iao_charge": 0.05}], "new_bonds_angstrom": {"Si158–S254": 2.12, "Si186–N206": 2.21, "N239–S254": 1.79}, "largest_move_of_a_host_atom_angstrom": {"within 5 Å": 0.91, "beyond": 0.21}, "included_correction_for_periodic_images_eV": 0.35}, {"charge": "+1", "net_spin_moment_mu_B": 1, "atoms": [{"atom": "S254", "bonds_angstrom": {"N239": 1.779, "Si158": 2.097}, "bond_angles_degrees": [115.1], "iao_charge": 0.05}, {"atom": "Si186", "bonds_angstrom": {"N219": 1.747, "N229": 1.752, "N239": 1.893}, "bond_angles_degrees": [108.7, 110.4, 111.2], "iao_charge": 1.04, "iao_charge_in_the_clean_stack": 1.45}], "new_bonds_angstrom": {"Si158–S254": 2.1, "N239–S254": 1.78}, "largest_move_of_a_host_atom_angstrom": {"within 5 Å": 0.86, "beyond": 0.1}, "hirshfeld_spins": {"Si186": 0.46, "N206": 0.07}, "hyperfine_couplings_MHz": [{"atom": "Si186", "isotope": "Si-29", "isotropic": -929.8, "principal_values": [-1041.7, -874.5, -873.1]}, {"atom": "N239", "isotope": "N-14", "isotropic": 40.1, "principal_values": [36.7, 37.1, 46.5]}, {"atom": "N219", "isotope": "N-14", "isotropic": 15.2, "principal_values": [11.3, 11.5, 22.9]}, {"atom": "N206", "isotope": "N-14", "isotropic": 11.6, "principal_values": [7.6, 7.6, 19.7]}], "included_correction_for_periodic_images_eV": 0.08}, {"charge": "0", "net_spin_moment_mu_B": 0, "atoms": [{"atom": "S254", "bonds_angstrom": {"Si158": 2.028, "Si186": 2.171}, "bond_angles_degrees": [104.0], "iao_charge": -0.41}], "new_bonds_angstrom": {"Si158–S254": 2.03, "Si186–S254": 2.17}, "largest_move_of_a_host_atom_angstrom": {"within 5 Å": 0.21, "beyond": 0.07}, "included_correction_for_periodic_images_eV": 0.0, "near_atoms_angstrom": {"S254": [0.0, 0.0, 0.0], "Si158": [-0.48, -1.56, -1.2], "Si186": [2.09, 0.37, -0.44], "H140": [0.68, -0.98, 2.34], "N239": [1.8, 1.92, 0.2], "N250": [-0.55, 1.87, 1.97], "N229": [2.82, -1.04, 0.32], "N208": [-2.56, 1.64, 0.2], "N238": [0.78, -2.76, -1.04], "Si168": [0.94, 2.49, 1.58], "N227": [-1.65, -2.65, -0.48], "Si117": [-0.62, -0.37, -3.24], "N212": [-0.53, 2.96, -1.59], "Si174": [1.0, 3.21, -0.72], "Si184": [2.44, -2.44, -0.69], "N139": [0.55, -1.04, 3.34], "N219": [2.87, 0.62, -2.01]}}], "higher_forms_with_the_passivant": {"charge 0": {"r²SCAN": [{"eV_higher": 0.72, "net_spin_moment_mu_B": 0, "new_bonds_angstrom": {"Si158–S254": 2.11, "Si177–N239": 2.14, "Si181–N239": 1.92, "Si186–S254": 2.15}, "broken_bonds_angstrom": {"Si174–N239": 2.8}}]}}, "run_times": ["r²SCAN relaxation in our DFT code, 14 runs (252 to 253 atoms): 48 to 613 s each on 16 vCPUs (AMD EPYC, AMD EPYC 9R45, Intel Xeon).", "search of the defect's forms with the learned potential PET-MAD, 2 runs (252 atoms): 346 to 699 s each on 16 vCPUs (AMD EPYC).", "r²SCAN single point with a search for lower states in our DFT code, 4 runs (252 to 253 atoms): 81 to 244 s each on 16 vCPUs (AMD EPYC, AMD EPYC 9755, Intel Xeon 6975P-C).", "r²SCAN rough single points on the proposed forms in our DFT code, 5 runs (252 atoms): 22 to 172 s each on 16 vCPUs (AMD EPYC, Intel Xeon).", "HSE06 relaxation in our DFT code, 4 runs (252 to 253 atoms): 280 to 1,020 s each on 16 vCPUs (AMD EPYC, Intel Xeon, Intel Xeon 6975P-C).", "HSE06 single point with a search for lower states in our DFT code, 4 runs (252 to 253 atoms): 389 to 1,247 s each on 32 vCPUs (AMD EPYC, AMD EPYC 9755).", "HISS single point with a search for lower states in our DFT code, 4 runs (252 to 253 atoms): 376 to 1,465 s each on 32 vCPUs (AMD EPYC, AMD EPYC 9755, Intel Xeon).", "TASK single point with a search for lower states in our DFT code, 4 runs (252 to 253 atoms): 80 to 282 s each on 16 vCPUs (AMD EPYC, Intel Xeon 6975P-C).", "r²SCAN relaxation in our DFT code, 10 runs (252 atoms): 10 to 22 s each on one H100.", "r²SCAN single point with a search for lower states in our DFT code, 3 runs (252 atoms): 11 to 24 s each on one H100.", "HSE06 relaxation in our DFT code, 3 runs (252 atoms): 19 to 25 s each on one H100.", "HSE06 single point with a search for lower states in our DFT code, 3 runs (252 atoms): 31 to 33 s each on one H100.", "HISS single point with a search for lower states in our DFT code, 3 runs (252 atoms): 44 to 45 s each on one H100.", "TASK single point with a search for lower states in our DFT code, 3 runs (252 atoms): 12 to 19 s each on one H100."]}